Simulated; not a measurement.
{"formula": "Rh2VSn", "space_group": "I4/mmm", "property": "relaxed structure and ground state", "method": {"name": "r²SCAN", "program": "dft", "spin_orbit_shift_from": {"band gap": "r²SCAN+SOC", "formation energy": "r²SCAN+SOC"}, "in_general": "The crystal is relaxed with density functional theory in a plane-wave PAW code, using r²SCAN, a meta-GGA functional, with spin. DFT starts from a learned potential's guess (PET-MAD or PET-OMat) where that lies near the starting structure, and from the starting structure too where the guess goes far. A few collinear magnetic orders are tried wherever a moment survives, and the relaxation keeps the starting symmetry unless such an order lowers it. All this is at 0 K, for perfectly ordered crystals, without zero-point energy, spin–orbit coupling, a Hubbard U or long-range dispersion forces.", "caveats": ["Grey tin, the reference for Sn, really lies about 0.02 eV per atom below white tin, the metal (Mehl et al., arXiv:2010.07168), and r²SCAN makes that 0.13. So a metal's formation energy can be about 0.1 eV too high for each Sn atom, as our fit to measured intermetallics also finds, with a wide scatter. That changes its energy above competing phases only as far as elemental Sn is one of those competing phases.", "In our tests r²SCAN made most magnetic metals' net moments too large, a few by over half. A weak moment can be several times too large, and even a large one may not be real."]}, "notes": ["Grey tin, the reference for Sn, really lies about 0.02 eV per atom below white tin, the metal (Mehl et al., arXiv:2010.07168), and r²SCAN makes that 0.13. So a metal's formation energy can be about 0.1 eV too high for each Sn atom, as our fit to measured intermetallics also finds, with a wide scatter. That changes its energy above competing phases only as far as elemental Sn is one of those competing phases.", "In our tests r²SCAN made most magnetic metals' net moments too large, a few by over half. A weak moment can be several times too large, and even a large one may not be real."], "values": {"volume_Å3_per_atom": 15.23, "density_g_per_cm3": 10.23, "formation_energy_eV_per_atom": -0.489, "cohesive_energy_eV_per_atom": 5.19, "band_gap_eV": 0.0, "formation_energy_with_spin_orbit_eV_per_atom": -0.485, "band_gap_with_spin_orbit_eV": 0.0, "magnetic_order": "antiferromagnetic", "net_spin_moment_μB_per_formula_unit": 0.0, "largest_atomic_spin_moment_μB": 1.8}, "structure": {"cell": {"a": 4.121, "c": 7.176}, "sites": [["Rh", "4d", 0, 0.5, 0.25], ["V", "2a", 0, 0, 0], ["Sn", "2b", 0, 0, 0.5]], "relaxed_in": "r²SCAN", "starting_structure": "a measured one from the Crystallography Open Database", "before_relaxation": {"space_group": "I4/mmm", "cell": {"a": 4.062, "c": 7.291}, "sites": [["Rh", "4d", 0, 0.5, 0.25], ["V", "2a", 0, 0, 0], ["Sn", "2b", 0, 0, 0.5]]}}, "measured": ["Measured at an unlisted temperature: a = 4.062 Å and c = 7.291 Å (Suits, Solid State Communications 18, 423, 1976; COD 1522974). The relaxed volume is 1.3% larger."], "notes_on_the_results": {"notes": ["Relaxed Rh₂VSn: space group I4/mmm, 4 atoms in the primitive cell, 15.23 Å³ per atom, 10.23 g/cm³", "Neighbours: Rh has 4 V at 2.73 Å, 4 Sn at 2.73 Å and 4 Rh at 2.91 Å [cuboctahedron]. V has 8 Rh at 2.73 Å and 4 Sn at 2.91 Å [cuboctahedron]. Sn has 8 Rh at 2.73 Å and 4 V at 2.91 Å [cuboctahedron].", "Formation energy: −0.489 eV per atom, from fcc Rh (space group Fm-3m), bcc V (space group Im-3m) and grey Sn (space group Fd-3m).", "Magnetism: antiferromagnetic, with no net moment. Spins are opposed in all of the V–V pairs at 4.12 Å and in half at 4.62 Å. The spins form (111) layers 1.3 Å apart, two up and two down. The moments within atomic spheres, whose radii are about 0.4 of each atom's shortest bond and so grow with it, are V ±1.80 μB.", "This is the lowest state found from nine collinear starts. On the structure relaxed from parallel spins, rougher runs with fewer k-points give the states these energies in meV per V, by the share of V–V pairs that are opposed: this order (all at 4.10 Å, half at 4.63 Å and all at 7.22 Å), −3.5; parallel, 0; none at 4.10 Å, half at 4.63 Å and all at 7.22 Å, +1.9; none at 4.10 Å, all at 4.63 Å and none at 7.22 Å, +5.4. With each relaxed and with the full k-points, this state lies 7.0 meV per V below parallel spins. The list leaves out further states, from +5.6 up.", "Band gap (r²SCAN): none, so it is a metal. The density of states at the Fermi level, averaged over about 0.1 eV, is 0.37 per eV per atom.", "In r²SCAN it is a metal with spin–orbit coupling and without it. The coupling raises the density of states at the Fermi level by 0.01 per eV per atom, to 0.38.", "Spin moments in μB with the coupling (and without it, on the same k-mesh), given without their signs, and started from the ground state's own along c: V 1.80 (1.80). Orbital moments aren't counted.", "In r²SCAN the coupling raises the formation energy by 0.004 eV per atom, to −0.485."]}, "run_times": {"this_calculation": ["r²SCAN single point, 10 runs: from 6 s (4 atoms, 147 k-points, spin-polarised) to 21 s (16 atoms, 144 k-points, spin-polarised, light settings) on 4 vCPUs, summing to 1.9 min.", "r²SCAN single point, 5 runs (spin-polarised): from 7 s (16 atoms, 144 k-points, light settings) to 50 s (8 atoms, 1,728 k-points) on 16 vCPUs, summing to 2.2 min.", "r²SCAN relaxation (4 atoms, 600 k-points, spin-polarised, 5 steps): 12 s on 4 vCPUs (AMD EPYC).", "r²SCAN relaxation, 4 runs (spin-polarised): from 16 s (4 atoms, 3,456 k-points, 5 steps) to 57 s (8 atoms, 1,728 k-points, 4 steps) on 16 vCPUs, summing to 2.4 min.", "r²SCAN single point with band energies (16 atoms, 864 k-points, bands at 99 k-points, spin-polarised): 34 s on 16 vCPUs (AMD EPYC).", "r²SCAN single point with density of states (16 atoms, 75 k-points, 600-point k-mesh for the density of states, spin-polarised): 14 s on 16 vCPUs (AMD EPYC).", "r²SCAN+SOC single point with density of states (16 atoms, 75 k-points, 600-point k-mesh for the density of states): 3.0 min on 16 vCPUs (AMD EPYC).", "Together these used 2.4 vCPU-hours."]}}